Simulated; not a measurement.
{"formula": "Hf3Fe4P4", "space_group": "Immm", "property": "electric field gradients and quadrupole couplings", "method": {"name": "r²SCAN", "program": "dft", "known_error": "In our tests on 74 crystals, none a known magnet or with a U, 83 quadrupole couplings lay typically 10% from the measured ones, but small ones can be far off, and in four salts with nearly degenerate d orbitals Fe's Mössbauer splittings were mostly 1.6 to 3 times too large."}, "notes": ["The gradients are for atoms at rest. Vzz is the tensor's principal value of largest size. A coupling is the size of eQVzz/h, for the isotope's tabulated quadrupole moment Q (Stone, IAEA, INDC(NDS)-0833, 2021). A site's number counts its element's sites in the structure's order.", "Spin–orbit coupling is left out, which can move the gradients at and beside Hf. In our tests it moved some heavy elements' by next to nothing, and Bi's in Bi₂Se₃ by over half.", "The gradients are those of the magnetic state, whose order, uneven filling of the orbitals or slight distortion can give a site a gradient or an asymmetry that the structure's symmetry forbids. Where it makes a site's atoms differ, the largest is given. An NQR line leaves out the hyperfine field of that order, which would split it.", "The remaining notes are on the crystal's structure and ground state.", "r²SCAN puts the magnetic metals Cr, Fe and Co too low in energy beside many of their compounds, so one that has been made can seem unstable, most of all where that element is among its competing phases.", "r²SCAN can give a metal moments that are too large, or that the real one lacks, and can choose the wrong order."], "caution": "Some of these results are doubtful; see the notes after them.", "values": {"sites": {"Hf1": {"Vzz_1e21_V_per_m2": 7.05, "asymmetry": 0.33, "Vzz_axis": "along b", "isotope": "177Hf", "quadrupole_coupling_size_MHz": 575, "highest_NQR_line_MHz": 122}, "Hf2": {"Vzz_1e21_V_per_m2": -11.4, "asymmetry": 0.39, "Vzz_axis": "along c (towards a neighbouring Hf)", "isotope": "177Hf", "quadrupole_coupling_size_MHz": 927, "highest_NQR_line_MHz": 196}, "Fe": {"Vzz_1e21_V_per_m2": -2.24, "asymmetry": 0.02}, "P1": {"Vzz_1e21_V_per_m2": 0.61, "asymmetry": 0.23}, "P2": {"Vzz_1e21_V_per_m2": 2.58, "asymmetry": 0.53}}}, "structure": {"cell": {"a": 3.502, "b": 6.996, "c": 12.439}, "sites": [["Hf", "2a", 0, 0, 0], ["Hf", "4j", 0.5, 0, 0.3812], ["Fe", "8l", 0, 0.3032, 0.3234], ["P", "4h", 0, 0.2127, 0.5], ["P", "4i", 0, 0, 0.2223]], "relaxed_in": "r²SCAN", "starting_structure": "a calculated one from the Alexandria database"}, "ground_state": {"method": "r²SCAN", "program": "dft", "energy_above_hull_meV_per_atom": 72, "magnetic_order": "ferromagnetic", "kind_of_order_is_decided_in_this_method": false}, "notes_on_the_results": {"notes": ["At Fe, P1 and P2, a coarser mesh of k-points may change the gradient by up to a quarter, or by 0.04 × 10²¹ V/m² where it is small.", "The remaining notes are on the crystal's structure and ground state.", "The magnetic order is undecided, since the lowest states are too close to rank with confidence."]}, "run_times": {"this_property": ["r²SCAN single point with electric field gradients, 2 runs (11 atoms, spin-polarised): 45 s (648 k-points) and 69 s (1,296 k-points) on 16 vCPUs (AMD EPYC)."]}}